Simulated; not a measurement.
{"formula": "Cu3VSe4", "space_group": "P-43m", "property": "relaxed structure and formation energy", "method": {"name": "r²SCAN", "program": "dft", "known_error": "On compounds other than oxides and halides in our tests, it missed measured formation enthalpies by 0.06 eV per atom and volumes by 1.6% on average. Its competing phases and elements may have used any of our builds. Put on one zero, their energies agreed within 0.13 meV per atom in nine of ten, but about one magnetic run in fifty ended in another state."}, "notes": ["A learned potential took the relaxation's first steps, and DFT finished it. No distortion of lower symmetry was looked for, except any that an order of spins or orbitals brings, so the crystal may be unstable against one.", "The hull is built from a list of measured and predicted phases of these elements, in the same method. Most of those were relaxed by a learned potential and then loosely by DFT, which in a few left the potential's cell as it was.", "In our tests the cohesive energies of 22 transition metals missed by 0.4 eV per atom on average, and a compound carries its elements' errors in proportion.", "The formation energy is relative to fcc Cu, bcc V and trigonal Se.", "Our list of phases has no other structure of this formula, so none was compared.", "r²SCAN puts Cu's and Ag's filled d levels too high, so such a compound's gap is typically 0.6 to 1.1 eV too narrow, and can close."], "values": {"formation_energy_eV_per_atom": -0.576, "energy_above_hull_meV_per_atom": 0, "cohesive_energy_eV_per_atom": 3.88, "band_gap_eV": 0.99, "gap_is_direct": false, "least_direct_gap_eV": 1.34, "density_g_per_cm3": 5.32, "volume_Å3_per_atom": 21.74, "magnetic_order": "none", "dimensions_of_bonding": 3, "is_polar": false, "nearest_neighbours_Å": {"V–Se": 2.35, "Cu–Se": 2.39}, "neighbours": {"Cu": "4 Se at 2.39 Å and 2 V at 2.79 Å [CuSe₄ tetrahedron]", "V": "4 Se at 2.35 Å and 6 Cu at 2.79 Å [VSe₄ tetrahedron]", "Se": "1 V at 2.35 Å and 3 Cu at 2.39 Å"}, "shortest_distances_of_other_pairs_Å": {"Cu–Cu": 3.95}, "lowest_mixture_of_other_formulas": [{"formula": "Cu3Se2", "space_group": "P-42_1m", "share_of_atoms": 0.469, "formation_energy_eV_per_atom": -0.191, "structure_is_from": "the Materials Project"}, {"formula": "CuV4Se8", "space_group": "F-43m", "share_of_atoms": 0.406, "formation_energy_eV_per_atom": -0.83, "structure_is_from": "Alexandria"}, {"formula": "CuSe", "space_group": "P-3m1", "share_of_atoms": 0.125, "formation_energy_eV_per_atom": -0.203, "structure_is_from": "our own calculations"}], "energy_above_that_mixture_meV_per_atom": -124}, "structure": {"cell": {"a": 5.582}, "sites": [["Cu", "3c", 0, 0.5, 0.5], ["V", "1b", 0.5, 0.5, 0.5], ["Se", "4e", 0.2573, 0.2573, 0.2573]], "relaxed_in": "r²SCAN", "before_relaxation": {"source": "a calculated one from the Materials Project", "space_group": "P-43m", "cell": {"a": 5.575}, "sites": [["Cu", "3c", 0, 0.5, 0.5], ["V", "1b", 0.5, 0.5, 0.5], ["Se", "4e", 0.2567, 0.2567, 0.2567]]}}, "measured": ["The measured thermal conductivity of the lattice is 7.07 W/(m K), at 323 K, by laser flash, on a polycrystal (Caro-Campos et al., Chemistry of Materials, 2024)."], "notes_on_the_results": {"notes": ["Through its 4 Se, Cu shares edges with 2 V, and corners with 8 Cu (Cu–Se–Cu 111°). Through its 4 Se, V shares edges with 6 Cu.", "The relaxed crystal is itself among the listed phases, one from the Materials Project, and the Materials Project or the COD lists a sample in its space group.", "No moments survive from a start with parallel spins.", "The band gap is indirect, from R to X. The least direct gap lies at a point near k = (0.5, 0.5, 0.17). Here k is in the reciprocal axes of the conventional cell."]}, "run_times": {"relaxation_and_ground_state": ["r²SCAN single point, 2 runs (8 atoms): 7 s (54 k-points, spin-polarised) and 11 s (256 k-points) on 4 vCPUs.", "r²SCAN relaxation (8 atoms, 54 k-points, 4 steps): 15 s on 4 vCPUs (Intel Xeon Platinum 8175M).", "r²SCAN single point with band energies, 3 runs (8 atoms, 128 k-points): from 7 s (bands at 22 k-points) to 15 s (bands at 12 k-points) on 4 vCPUs (Intel Xeon), summing to 37 s.", "Together these used 4.7 vCPU-minutes."]}}